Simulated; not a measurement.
{"formula": "UCu2Si2", "space_group": "I4/mmm", "property": "surface energy and work function", "of": {"face": "(1 0 3)", "termination": "Cu, with Si at 0.28 Å beneath it as cut"}, "method": {"name": "r²SCAN on a slab", "program": "dft", "known_error": "In our r²SCAN tests on four faces of Fe and Ni, work functions were 0.25 to 1.0 eV too low, and Fe's mean surface energy matched measurement; other magnets' are untested."}, "notes": ["The slab was started in the crystal's magnetic order, and no other was tried at the face.", "Its f electrons can settle in other orbitals than the crystal's, which isn't checked directly. In our tests that moved a metal's surface energy by about 0.1 J/m², and made an oxide's far too high.", "The surface stress is rough: in our test on one face of a metal, it went from 0.8 to 1.9 N/m with the mesh and the thickness.", "The moments are sizes, for each element's outermost atoms, however deep those lie. Each is within a sphere whose radius is about 0.4 of its atom's shortest bond, so a change in that bond at the face changes the value by that alone.", "The slab is bare and stoichiometric. A learned potential (PET-OMat) chose its cut and starting positions, from which r²SCAN relaxed it. A reconstruction may have been missed, and no other thickness was tried.", "The values leave out spin–orbit coupling.", "The remaining notes are on the crystal's structure and ground state.", "A partly filled 5f shell has several states in r²SCAN, and a calculation can end in one that is up to 0.1 eV per atom above the lowest, with another gap and another ranking of the magnetic orders. In our tests, r²SCAN's volumes for metals with moments on uranium ran from 4% too small to 7% too large.", "DFT can miss strong correlation in the 5f bands of uranium, so the real states at the Fermi level may be quite different.", "r²SCAN can give a metal moments that are too large, or that the real one lacks, and can choose the wrong order."], "caution": "Some of these results are doubtful; see the notes after them.", "values": {"surface_energy_J_per_m2": 1.47, "work_function_eV": 4.0, "tensile_surface_stress_averaged_over_directions_N_per_m": 1.0, "outer_atoms_move_out_from_slab_middle_A": {"Cu": -0.32}, "moment_within_spheres_of_topmost_atoms_μB": {"U": 2.36}, "their_moment_within_spheres_in_the_crystal_μB": {"U": 2.34}}, "structure": {"cell": {"a": 3.983, "c": 9.992}, "sites": [["U", "2a", 0, 0, 0], ["Cu", "4d", 0, 0.5, 0.25], ["Si", "4e", 0, 0, 0.3807]], "relaxed_in": "r²SCAN", "starting_structure": "a measured one from the Crystallography Open Database", "slab": {"atoms": 50, "thickness_A": 12.8, "surface_cell": {"a": 3.98, "b": 15.58, "gamma": 90.0}}}, "ground_state": {"method": "r²SCAN", "program": "dft", "energy_above_hull_meV_per_atom": 0, "magnetic_order": "antiferromagnetic"}, "notes_on_the_results": {"notes": ["Those differ slightly, which adds to the error of any difference between the runs, and can by itself fail a check.", "The final run lies 0.02 J/m² below the end of the relaxation, so it may be in another state of its spins or orbitals, in which the atoms weren't relaxed.", "The final run leaves forces of up to 0.11 eV/Å, so the moves are rough.", "The cut breaks 19.3 U–Cu (3.19 Å), 12.9 U–Si (3.06 Å), 6.4 Cu–Cu (2.82 Å), 6.4 Cu–Si (2.38 Å) and 3.2 Si–Si (2.38 Å) bonds per nm², for the two new faces together.", "The remaining notes are on the crystal's structure and ground state.", "The ground state's moments on uranium are the spins alone, without the orbital moments that spin–orbit coupling brings. The real moments on uranium, and their order, may be quite different, and in many such metals they vanish."]}, "run_times": {"this_property": ["The learned potential PET-OMat, first guess at the structure, which DFT may not use (10 atoms): 9 s on 4 vCPUs (AMD EPYC).", "The learned potential PET-OMat, screening and relaxations of candidate slabs, 3 runs (at most 96 atoms): from 37 s (1 face) to 2.2 min (13 faces) on 16 vCPUs (AMD EPYC), summing to 3.6 min.", "r²SCAN relaxation in a fixed cell, with its SCF unconverged, 2 runs (spin-polarised, cell with vacuum): 14 min (50 atoms, 30 k-points) and 17 min (30 atoms, 40 k-points) on 16 vCPUs (AMD EPYC).", "r²SCAN relaxation in a fixed cell, 2 runs (spin-polarised, cell with vacuum, 5 steps): 44 min (30 atoms, 40 k-points) and 2.6 h (50 atoms, 30 k-points) on 32 vCPUs (AMD EPYC).", "r²SCAN relaxation in a fixed cell, 2 runs (spin-polarised, cell with vacuum, 5 steps): 4.7 min (20 atoms, 100 k-points) and 38 min (30 atoms, 40 k-points) on 16 vCPUs (AMD EPYC).", "r²SCAN single point, with its SCF unconverged, 3 runs (spin-polarised, cell with vacuum): from 25 min (30 atoms, 84 k-points) to 55 min (50 atoms, 56 k-points) on 16 vCPUs (AMD EPYC), summing to 1.9 h.", "r²SCAN single point, 3 runs (spin-polarised, cell with vacuum): from 57 min (30 atoms, 84 k-points) to 1.9 h (50 atoms, 56 k-points) on 32 vCPUs (Intel Xeon), summing to 4.3 h.", "r²SCAN single point, 3 runs (spin-polarised): from 3.5 min (20 atoms, 196 k-points, cell with vacuum) to 3.9 min (10 atoms, 1,512 k-points) on 16 vCPUs (AMD EPYC), summing to 11 min.", "r²SCAN single point (10 atoms, 1,372 k-points, spin-polarised): 23 s on 16 vCPUs (AMD EPYC).", "Together these used 301 vCPU-hours.", "These runs were for 4 cuts of its faces together."]}}